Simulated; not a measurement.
{"film": "amorphous InGaZnO₄ (cooled at 3 K/ps)", "defect": "an oxygen vacancy", "method": "Plane-wave PAW DFT in VASP 6.6.1, with the potentials In_d, Ga_d_GW, Zn, O and H, at 450 eV, in a periodic amorphous cell of about 72 metal atoms, made self-consistent at the one k-point (¼, ¼, ¼). Each run begins with a rough one in PBEsol, which in a charged cell gives a BRMIX warning, as it starts from neutral atoms. Every run is a single point at a structure that r²SCAN relaxed in our DFT code, in a cell that a learned potential had quenched. A defect's structure is a minimum from a search about one site. It needn't be the lowest there, nor its charge the stable one. The cell has one defect for about 100 O, and a uniform background cancels any charge. Its O are matched to the perfect film's by the least movement, which also names any vacant site, and a distance from the defect is from the nearest of that site and its H. r²SCAN and LAK are meta-GGAs, and HSE06 is a screened hybrid. A shift is a core electron's binding energy, as XPS sees it, less its element's mean in the perfect cell. An initial-state shift has no hole, and is that of the depth of r²SCAN's 1s level, for the metals too. A shift with the hole comes from the cost in total energy of taking an electron from one atom's O 1s, In 3d, Ga 2p or Zn 2p shell and out of the cell, while the valence electrons relax, without spin, and the atoms and the other core electrons are held. That cost less the 1s level's depth is set against its mean over eight O, or two atoms of that metal, drawn at random from the perfect cell, and the difference is added to the initial-state shift. A defect's cell is aligned with the perfect one on the levels of the half of the atoms that lie furthest from the defect. The atoms described are any hydroxyl's O, the nearest metal to any H on metal and, where electrons are trapped, the nearby metal or pair of metals whose spheres gain most s electrons in r²SCAN. Beside an H, those must also match the metals that hold the electrons in our DFT code. If that leaves no O or no metal, the most changed one is added, which is that within 4 Å whose 1s level the defect moves most, up or down. In, Ga and Zn count as bonded to O within 2.65, 2.35 and 2.5 Å, and to H within 2.45, 2.2 and 2.25, and H to O within 1.3.", "film's_making": "The film is modelled by 8 cubic, periodic and stoichiometric cells of 168 atoms, with no surface and no hydrogen of their own. A learned potential cooled each from a melt, at 3 K/ps from 1,900 to 700 K, at no pressure. r²SCAN relaxed the cells to zero pressure, though a cube keeps a shear stress of about 1 GPa, and aged them: it put a vacancy (neutral, and +2) or a proton at each O, or a hydride beside each metal atom, relaxed, undid that and relaxed again, and kept any form that was over 0.04 eV lower with no O–O or metal–metal bond. A wider search can still find lower ones. A sputtered or ALD film isn't made so, and its structure may differ.", "known_errors": "An initial-state shift can have the wrong sign beside a defect: in our first 450 or so defects, r²SCAN's hole added 0.4 to 1.0 eV at a hydroxyl, and took 0.3 to 1.0 eV from a metal with trapped electrons, 0.2 ± 0.1 from a hydride's metal and 0.1 ± 0.2 from an O beside a vacancy. Beside a charged defect that was alone, with no free carriers, the shifts would be roughly 0.2 eV higher for each positive charge and lower for each negative one, which can be 100% of them, and that isn't added. The few drawn atoms leave the zero of the shifts with a hole unsure by about 0.04 eV, or 8% of a shift of 0.5 eV. In five defects' cells, a cutoff of 600 eV or four k-points moved r²SCAN's shifts by at most 0.01 eV, or 2% of their mean size. Between gases, such shifts were within about 5% of those of PySCF with all electrons, though each metal had only two or three gases. No larger cell was tried, and no second code has repeated a film.", "lab_check": "Against hydroxyls' measured O 1s shifts in eight crystalline hydroxides and oxyhydroxides, r²SCAN's were 14% (0.16 eV) off on average, mostly too small, which passes our bar of 25%. LAK's and HSE06's were 12% off. In amorphous InGaZnO₄, ZnGa₂O₄ and ZnAl₂O₄, seven separations of O 1s from a metal's line, less the same in that metal's own oxide, were 92% (0.23 eV) off in r²SCAN, which misses that bar, though the sources themselves scatter by 0.1 to 0.3 eV. The shifts of metal–metal bonds in GaSe and InSe had the right sign and were 33% too small, but are too few for a test. No shift at a vacancy or a hydride was checked.", "series": "XPS shifts: oxygen vacancies in amorphous InGaZnO₄ (cooled at 3 K/ps)", "cell": {"name": "cell 5, site 112", "atoms_with_no_defect": "In24 Ga24 Zn24 O96", "side_Å": 12.88, "film's_density_g/cm³": 5.88}, "charge": "+2", "metals_about_the_vacant_site_in_the_perfect_film": "In2GaZn", "atoms_within_4_Å_of_the_defect_or_described_below,_by_their_numbers_in_this_cell,_xyz_in_Å": "the vacant site: 0.00 0.00 0.00; In 1: 1.92 -0.20 -0.35; O 85: 0.93 -1.14 1.38; Zn 65: -0.66 -0.15 2.01; O 120: 1.20 1.69 -0.69; O 74: -1.35 1.51 0.97; O 98: -1.80 -1.17 0.74; Ga 45: -2.25 0.38 -0.23; O 80: 1.29 -1.90 -1.42; In 2: -0.44 -2.72 -0.35; In 16: 0.52 2.56 1.08; O 164: -1.87 0.80 -1.99; O 95: -1.81 -2.08 -1.79; Ga 34: -1.38 -0.77 -2.94; In 3: 1.26 1.65 -2.83; O 124: 1.13 1.69 2.88; O 117: 0.33 -0.21 -3.51; O 130: 3.52 -0.62 0.85; Ga 31: 2.58 -1.31 2.26; O 112: 2.87 0.14 -2.30; O 135: -0.81 -0.16 3.87; Ga 41: 1.94 -1.40 -3.20", "about_this_form": ["The film doesn't go back once this defect is undone, so its changes include a lasting rearrangement."], "atoms": [{"line": "O 1s of atom 74", "is": "the most changed O within 4 Å", "neighbours_(and_how_many_O_each_metal_has)": "Ga at 1.87 Å (4 O), Zn at 2.09 Å (4 O), In at 2.15 Å (5 O), In at 2.27 Å (6 O)", "from_the_defect_Å": 2.25, "in_the_perfect_film": "Ga at 1.83 Å (5 O), In at 2.08 Å (6 O), In at 2.12 Å (5 O)", "moved_from_there_Å": 0.53, "initial-state_shift_in_r²SCAN_eV": 0.17, "of_which_the_change_from_the_perfect_film_eV": 0.67, "shift_with_the_hole_eV": {"r²SCAN": 0.04, "LAK": 0.05, "HSE06": 0.04}}, {"line": "Ga 2p of atom 45", "is": "the most changed metal within 4 Å", "neighbours": "O at 1.81, 1.85, 1.87 and 1.87 Å; nearest metal Zn at 2.80 Å", "from_the_defect_Å": 2.29, "in_the_perfect_film": "O at 1.83, 1.88, 1.90, 1.91 and 2.18 Å; nearest metal Zn at 2.87 Å", "moved_from_there_Å": 0.18, "initial-state_shift_in_r²SCAN_eV": 0.03, "of_which_the_change_from_the_perfect_film_eV": 0.41, "shift_with_the_hole_eV": {"r²SCAN": 0.0, "LAK": 0.04, "HSE06": 0.01}}], "other_atoms_within_4_Å": {"columns": "the atom (and its neighbours), its distance from the defect in Å, its initial-state shift in r²SCAN, and the change in that from the perfect film, in eV", "rows": ["In 1 (5 O) 1.97 -0.03 -0.03", "O 85 (InGaZn, was In2GaZn) 2.02 0.09 0.12", "Zn 65 (4 O, was 5 O) 2.12 -0.20 -0.06", "O 120 (In3, was In3Zn) 2.19 0.23 0.08", "O 98 (In2GaZn) 2.27 0.04 0.61", "O 80 (In2GaZn) 2.70 0.21 0.02", "In 2 (6 O) 2.78 0.12 0.17", "In 16 (5 O) 2.82 0.04 0.07", "O 164 (InGa2) 2.84 0.47 0.33", "O 95 (InGaZn) 3.29 -0.30 -0.05", "Ga 34 (4 O) 3.34 -0.06 0.03", "In 3 (6 O, was 5 O) 3.51 -0.06 -0.21", "O 124 (InZn3) 3.53 -0.31 -0.02", "O 117 (In2Ga2, was InGa2) 3.53 0.19 -0.02", "O 130 (InGaZn) 3.67 0.05 -0.26", "Ga 31 (4 O) 3.67 0.20 0.11", "O 112 (In3Ga) 3.68 0.27 -0.14", "O 135 (Zn4) 3.95 -0.47 -0.11", "Ga 41 (6 O) 4.00 -0.05 -0.15"]}, "initial-state_shifts_in_r²SCAN_of_the_cell's_95_O": {"mean_change_from_the_perfect_film_of_the_12_within_4_Å_eV": 0.1, "greatest_eV": {"here": 0.84, "at_the_same_sites_in_the_perfect_film": 0.79}, "number_over_+0.8_eV": {"here": 1, "at_the_same_sites_in_the_perfect_film": 0}}, "rough_addition_to_the_shifts_beside_the_defect_if_it_were_alone,_with_no_background_or_free_carriers,_as_a_point_charge_in_the_film's_calculated_static_permittivity_eV": 0.41, "mean_seconds_for_one_hole_on_16_vCPUs,_with_the_last_two_starting_from_r²SCAN's_orbitals": {"the start in PBEsol": 244, "r²SCAN": 441, "LAK": 473, "HSE06": 2772}, "run_times": ["r²SCAN ground state, with core levels and field gradients, in VASP, 2 runs (167 to 168 atoms): 674 to 863 s each on 16 vCPUs (AMD EPYC, Intel Xeon).", "single points with a core hole in r²SCAN, then LAK, then HSE06, in VASP, 2 runs (167 atoms): 3,902 to 3,961 s each on 16 vCPUs (AMD EPYC, Intel Xeon).", "LAK ground state, with core levels and field gradients, in VASP (167 atoms): 852 s on 16 vCPUs (AMD EPYC).", "HSE06 ground state, with core levels and field gradients, in VASP (167 atoms): 3,549 s on 16 vCPUs (AMD EPYC)."]}